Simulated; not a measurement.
{"formula": "CaEuU2O8", "space_group": "R-3m", "property": "magnetic ground state among collinear orders", "method": {"name": "r²SCAN", "program": "dft", "known_error": "On compounds whose moments are Eu's in our tests, it told rightly whether a magnet has a net moment or is an antiferromagnet in 40 of 65, gave a net moment to 25 of the 51 antiferromagnets, and gave moments to all 6 that have no magnetic order. Its competing phases and elements may have used any of our builds. Put on one zero, their energies agreed within 0.13 meV per atom in nine of ten, but about one magnetic run in fifty ended in another state."}, "notes": ["The moments are spins alone, and a site's is that within a sphere whose radius is about 0.4 of its atom's shortest bond.", "A label such as O2 counts that element's sites, in the structure's order.", "The values with spin–orbit coupling rest on a further run, with no atom moved and the spins started along c. All the others leave it out.", "The polarisation is averaged over about 0.1 eV.", "Eu's filled 4f levels lie too high, and can add states of one spin at the Fermi level, so the polarisation may be far too large.", "r²SCAN puts Eu's filled 4f levels too high, which narrows the gap of a compound of divalent Eu or closes it, and its volume can be 5% too small. It also binds trivalent Eu too weakly, by about 0.6 eV for each Eu atom beyond its usual error, in our test against measurement.", "Without a U, r²SCAN can turn an insulating oxide or halide with moments into a metal.", "r²SCAN can choose the wrong magnetic order in a metal."], "caution": "Some of these results are doubtful; see the notes after them.", "structure": {"cell": {"a": 3.881, "c": 35.838}, "sites": [["Ca", "3a", 0, 0, 0], ["Eu", "3b", 0, 0, 0.5], ["U", "6c", 0, 0, 0.2513], ["O", "6c", 0, 0, 0.0677], ["O", "6c", 0, 0, 0.1938], ["O", "6c", 0, 0, 0.3063], ["O", "6c", 0, 0, 0.4319]], "relaxed_in": "r²SCAN", "starting_structure": "a calculated one, made by putting other elements into a structure from the Materials Project or the Crystallography Open Database and relaxing it with the learned potential PET-OMat"}, "values": {"magnetic_order": "ferromagnetic", "kind_of_order_is_decided_in_this_method": false, "net_moment_μB_per_formula_unit": 7.0, "magnetisation_T": 0.52, "site_moments_μB": {"Eu": 6.26, "U": 0.3, "O2": -0.05, "O4": -0.04}, "spin_polarisation_at_fermi_level_percent": 100, "whole_band_gap_of_the_insulating_spin_eV": 2.82, "with_spin_orbit": {"sizes_of_spin_moments_μB": {"Eu": 6.23, "U": 0.26}, "net_spin_moment_μB_per_formula_unit": 6.91}, "without_it_on_the_same_k_points": {"sizes_of_spin_moments_μB": {"Eu": 6.26, "U": 0.3}, "net_spin_moment_μB_per_formula_unit": 7.0}, "list_of_orders_from_another_structure_or_filling": [{"order": "spins opposed in none of the Eu–Eu pairs at 3.87 Å and all at 12.14 Å", "energy_meV_per_magnetic_atom": 0.0}, {"order": "parallel spins", "energy_meV_per_magnetic_atom": 0}, {"order": "spins opposed in all of the Eu–Eu pairs at 3.87 Å and none at 12.14 Å", "energy_meV_per_magnetic_atom": 3.8}, {"order": "spins opposed in half of the Eu–Eu pairs at 3.87 Å and all at 12.14 Å", "energy_meV_per_magnetic_atom": 15.0}]}, "ground_state": {"method": "r²SCAN", "program": "dft", "energy_above_hull_meV_per_atom": 8}, "notes_on_the_results": {"notes": ["By their coarse meshes of k-points, the list's energies can be several meV off.", "The runs in the list of orders had another structure, spin state or filling of the orbitals than the ground state, so their energies don't measure the coupling of its spins.", "Its Eu has a moment of about 6 μB, which marks it as trivalent, or nearly so. The real trivalent ion has no moment in its ground state, since its orbital moment, which is left out here, cancels its spin. r²SCAN also puts its one empty majority-spin 4f level at or just above the Fermi level, which closes any real gap or makes it far too narrow.", "The magnetic order is undecided, since the lowest states are too close to rank with confidence. One of them has opposed spins and no net moment, and the values are for another.", "This is the lowest state found from 14 collinear starts. The list's distances and energies, per Eu, are from rougher runs with fewer k-points, on one structure close to the final one. With the two compared states relaxed and with the full k-points, the best other state lies 1.4 meV per Eu higher.", "Parallel spins gain 34 meV per Eu on leaving the crystal's symmetry, under which the electrons share a degenerate level's orbitals equally. That comes from filling some of those orbitals rather than others, together with the distortion, and mostly from the filling if the atoms hardly move.", "A distortion to a lower symmetry strains the crystal by up to 0.6% and shifts atoms by up to 0.01 Å, which is averaged out in the structure that is given.", "The ground state's Fermi level lies about 0.2 eV above a gap of about 0.4 eV, with 1 electron between them for every 12 atoms. It is a half-metal, with its gap in the minority spin."]}}